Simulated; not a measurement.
{"formula": "C13H14BrNO", "space_group": "P2_1", "property": "electric field gradients and quadrupole couplings", "method": {"name": "r²SCAN+rVV10", "program": "dft", "known_error": "In our tests on 74 crystals, 83 quadrupole couplings of various elements lay typically 10% from the measured ones, and within 25% four times in five, though small ones can be far off."}, "notes": ["The gradients are for atoms at rest. Vzz is the tensor's principal value of largest size. A coupling is the size of eQVzz/h, for the isotope's tabulated quadrupole moment Q (Stone, IAEA, INDC(NDS)-0833, 2021). A site's number counts its element's sites in the structure's order.", "Our tests had no ²H, and no ¹⁴N in a molecule. Where water or a CH₃, NH₃ or NH₄ group turns, a measured coupling is an average, and can be far smaller.", "The remaining notes are on the crystal's structure and ground state.", "In a crystal of molecules, the gap in r²SCAN+rVV10 was typically 35 to 45% narrower than by G₀W₀ in our tests."], "caution": "Some of these results are doubtful; see the notes after them.", "structure": {"cell": {"a": 8.164, "b": 6.92, "c": 10.539, "beta": 102.47}, "sites": [["C", "2a", 0.0285, -0.0007, 0.1876], ["C", "2a", 0.0693, 0.4821, 0.0413], ["C", "2a", 0.0939, 0.9924, 0.942], ["C", "2a", 0.1077, 0.4863, 0.9182], ["C", "2a", 0.1102, 0.5, 0.6157], ["C", "2a", 0.1922, 0.0262, 0.393], ["C", "2a", 0.1932, 0.0102, 0.1697], ["C", "2a", 0.2288, 0.0076, 0.0474], ["C", "2a", 0.2887, 0.4807, 0.9101], ["C", "2a", 0.3123, 0.0308, 0.2988], ["C", "2a", 0.4051, 0.2255, 0.3127], ["C", "2a", 0.4368, 0.869, 0.3355], ["C", "2a", 0.4528, 0.7137, 0.2653], ["H", "2a", 0.0617, 0.5298, 0.513], ["H", "2a", 0.171, 0.47, 0.1257], ["H", "2a", 0.1682, 0.3572, 0.6259], ["H", "2a", 0.2024, 0.6099, 0.6559], ["H", "2a", 0.3133, 0.3783, 0.838], ["H", "2a", 0.3179, 0.3459, 0.3101], ["H", "2a", 0.3656, 0.4393, 1.0043], ["H", "2a", 0.3565, 0.0175, 0.0342], ["H", "2a", 0.331, 0.6232, 0.8851], ["H", "2a", 0.3737, 0.6916, 0.1697], ["H", "2a", 0.4972, 0.2312, 0.4045], ["H", "2a", 0.4712, 0.2436, 0.2338], ["H", "2a", 0.452, 0.1071, 0.6972], ["H", "2a", 0.5197, 0.8883, 0.4303], ["O", "2a", 0.2331, 0.0377, 0.5113], ["N", "2a", 0.0316, 0.0076, 0.3217], ["Br", "2a", 0.1326, 0.9899, 0.7704]], "relaxed_in": "r²SCAN+rVV10", "starting_structure": "a measured one from the Crystallography Open Database"}, "values": {"sites": {"C1": {"Vzz_1e21_V_per_m2": -2.76, "asymmetry": 0.08}, "C2": {"Vzz_1e21_V_per_m2": 2.17, "asymmetry": 0.03}, "C3": {"Vzz_1e21_V_per_m2": -3.16, "asymmetry": 0.85}, "C4": {"Vzz_1e21_V_per_m2": 2.02, "asymmetry": 0.29}, "C5": {"Vzz_1e21_V_per_m2": 3.6, "asymmetry": 0.12}, "C6": {"Vzz_1e21_V_per_m2": 3.3, "asymmetry": 0.62}, "C7": {"Vzz_1e21_V_per_m2": 1.96, "asymmetry": 0.38}, "C8": {"Vzz_1e21_V_per_m2": 2.06, "asymmetry": 0.17}, "C9": {"Vzz_1e21_V_per_m2": 0.92, "asymmetry": 0.65}, "C10": {"Vzz_1e21_V_per_m2": 0.33, "asymmetry": 0.36}, "C11": {"Vzz_1e21_V_per_m2": 1.2, "asymmetry": 0.29}, "C12": {"Vzz_1e21_V_per_m2": 2.71, "asymmetry": 0.87}, "C13": {"Vzz_1e21_V_per_m2": 3.04, "asymmetry": 0.3}, "H1": {"Vzz_1e21_V_per_m2": 2.74, "asymmetry": 0.07, "isotope": "2H", "quadrupole_coupling_size_MHz": 0.189, "highest_NQR_line_MHz": 0.145}, "H2": {"Vzz_1e21_V_per_m2": 2.92, "asymmetry": 0.09, "isotope": "2H", "quadrupole_coupling_size_MHz": 0.202, "highest_NQR_line_MHz": 0.156}, "H3": {"Vzz_1e21_V_per_m2": 2.69, "asymmetry": 0.07, "isotope": "2H", "quadrupole_coupling_size_MHz": 0.186, "highest_NQR_line_MHz": 0.143}, "H4": {"Vzz_1e21_V_per_m2": 2.77, "asymmetry": 0.07, "isotope": "2H", "quadrupole_coupling_size_MHz": 0.192, "highest_NQR_line_MHz": 0.147}, "H5": {"Vzz_1e21_V_per_m2": 2.78, "asymmetry": 0.03, "isotope": "2H", "quadrupole_coupling_size_MHz": 0.192, "highest_NQR_line_MHz": 0.146}, "H6": {"Vzz_1e21_V_per_m2": 2.78, "asymmetry": 0.03, "isotope": "2H", "quadrupole_coupling_size_MHz": 0.192, "highest_NQR_line_MHz": 0.145}, "H7": {"Vzz_1e21_V_per_m2": 2.81, "asymmetry": 0.05, "isotope": "2H", "quadrupole_coupling_size_MHz": 0.194, "highest_NQR_line_MHz": 0.148}, "H8": {"Vzz_1e21_V_per_m2": 2.91, "asymmetry": 0.07, "isotope": "2H", "quadrupole_coupling_size_MHz": 0.201, "highest_NQR_line_MHz": 0.154}, "H9": {"Vzz_1e21_V_per_m2": 2.76, "asymmetry": 0.03, "isotope": "2H", "quadrupole_coupling_size_MHz": 0.191, "highest_NQR_line_MHz": 0.144}, "H10": {"Vzz_1e21_V_per_m2": 2.91, "asymmetry": 0.04, "isotope": "2H", "quadrupole_coupling_size_MHz": 0.201, "highest_NQR_line_MHz": 0.153}, "H11": {"Vzz_1e21_V_per_m2": 2.78, "asymmetry": 0.03, "isotope": "2H", "quadrupole_coupling_size_MHz": 0.192, "highest_NQR_line_MHz": 0.146}, "H12": {"Vzz_1e21_V_per_m2": 2.81, "asymmetry": 0.03, "isotope": "2H", "quadrupole_coupling_size_MHz": 0.194, "highest_NQR_line_MHz": 0.147}, "H13": {"Vzz_1e21_V_per_m2": 2.86, "asymmetry": 0.04, "isotope": "2H", "quadrupole_coupling_size_MHz": 0.198, "highest_NQR_line_MHz": 0.15}, "H14": {"Vzz_1e21_V_per_m2": 2.83, "asymmetry": 0.05, "isotope": "2H", "quadrupole_coupling_size_MHz": 0.195, "highest_NQR_line_MHz": 0.149}, "O": {"Vzz_1e21_V_per_m2": -13.8, "asymmetry": 0.25, "isotope": "17O", "quadrupole_coupling_size_MHz": 8.54, "highest_NQR_line_MHz": 2.53}, "N": {"Vzz_1e21_V_per_m2": -7.69, "asymmetry": 0.13, "isotope": "14N", "quadrupole_coupling_size_MHz": 3.8, "highest_NQR_line_MHz": 2.97}, "Br": {"Vzz_1e21_V_per_m2": 73.0, "asymmetry": 0.06, "Vzz_axis": "towards a neighbouring C", "isotope": "79Br", "quadrupole_coupling_size_MHz": 545, "highest_NQR_line_MHz": 273}}}, "ground_state": {"method": "r²SCAN+rVV10", "program": "dft", "energy_above_hull_meV_per_atom": 210, "magnetic_order": "none"}, "notes_on_the_results": {"notes": ["Among the atoms of Br, Vzz lies along 2 different directions.", "By Löwdin's projections, Br's p orbital along the axis of Vzz holds 1.19 electrons, and the two across it 1.94 each on average. These counts move charge from anions to cations, so they compare only between sites with like neighbours, and to about 0.03 electron. In our tests such counts followed large changes of a gradient, but not always those of about 10%.", "Where the asymmetry is near 1, Vzz's sign and axis say little.", "The remaining notes are on the crystal's structure and ground state.", "Its volume ends 8% smaller than in the measured structure from which it began. The calculation leaves out thermal and zero-point expansion."]}, "run_times": {"this_property": ["r²SCAN+rVV10 single point with electric field gradients (60 atoms, 72 k-points): 23 s on 16 vCPUs (AMD EPYC).", "r²SCAN+rVV10 single point (60 atoms, 72 k-points): 40 s on 16 vCPUs (AMD EPYC).", "Together these used 17 vCPU-minutes."]}}